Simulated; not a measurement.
{"formula": "K2EuF5", "space_group": "Pnma", "property": "electric field gradients and quadrupole couplings", "method": {"name": "r²SCAN", "program": "dft", "known_error": "In our tests on 74 crystals, none a known magnet or with a U, 83 quadrupole couplings lay typically 10% from the measured ones, but small ones can be far off, and in four salts with nearly degenerate d orbitals Fe's Mössbauer splittings were mostly 1.6 to 3 times too large."}, "notes": ["The gradients are for atoms at rest. Vzz is the tensor's principal value of largest size. A coupling is the size of eQVzz/h, for the isotope's tabulated quadrupole moment Q (Stone, IAEA, INDC(NDS)-0833, 2021). A site's number counts its element's sites in the structure's order.", "Spin–orbit coupling is left out, which can move the gradients at and beside Eu. In our tests it moved some heavy elements' by next to nothing, and Bi's in Bi₂Se₃ by over half.", "The gradients are those of the magnetic state, whose order, uneven filling of the orbitals or slight distortion can give a site a gradient or an asymmetry that the structure's symmetry forbids. Where it makes a site's atoms differ, the largest is given. An NQR line leaves out the hyperfine field of that order, which would split it.", "The remaining notes are on the crystal's structure and ground state.", "r²SCAN puts Eu's filled 4f levels too high, which narrows the gap of a compound of divalent Eu or closes it, and its volume can be 5% too small. It also binds trivalent Eu too weakly, by about 0.6 eV for each Eu atom beyond its usual error, in our test against measurement.", "Beside the open 4f shell of trivalent Ce, Eu or Yb, the gap in r²SCAN usually opens at the 4f levels, and was 4 to 8 times too narrow in our tests on five oxides.", "r²SCAN can choose the wrong magnetic order, or give one to a crystal that really has none."], "caution": "Some of these results are doubtful; see the notes after them.", "values": {"sites": {"K": {"Vzz_1e21_V_per_m2": 1.37, "asymmetry": 0.85, "Vzz_axis": "at 69° to its shortest bond (to F)", "isotope": "39K", "quadrupole_coupling_size_MHz": 2.0, "highest_NQR_line_MHz": 1.11}, "Eu": {"Vzz_1e21_V_per_m2": null}, "F1": {"Vzz_1e21_V_per_m2": 2.44, "asymmetry": 0.14}, "F2": {"Vzz_1e21_V_per_m2": 1.55, "asymmetry": 0.15}, "F3": {"Vzz_1e21_V_per_m2": 2.39, "asymmetry": 0.89}, "F4": {"Vzz_1e21_V_per_m2": 1.7, "asymmetry": 0.7}}}, "structure": {"cell": {"a": 10.778, "b": 7.416, "c": 6.568}, "sites": [["K", "8d", 0.1708, 0.0033, 0.0325], ["Eu", "4c", 0.0021, 0.25, 0.5622], ["F", "4c", 0.0103, 0.25, 0.9039], ["F", "4c", 0.1707, 0.25, 0.3644], ["F", "4c", 0.3031, 0.25, 0.8338], ["F", "8d", 0.0819, 0.5318, 0.6479]], "relaxed_in": "r²SCAN", "starting_structure": "a calculated one from the Materials Project"}, "ground_state": {"method": "r²SCAN", "program": "dft", "energy_above_hull_meV_per_atom": 0, "magnetic_order": "antiferromagnetic", "kind_of_order_is_decided_in_this_method": false}, "notes_on_the_results": {"notes": ["In 10²¹ V/m², Vzz comes out as +6.82 (asymmetry 0.95) at Eu. That isn't given as a value, since the f shell isn't half full, and this calculation can't be relied on for which of its orbitals are filled.", "Where the asymmetry is near 1, Vzz's sign and axis say little.", "The remaining notes are on the crystal's structure and ground state.", "Its Eu has a moment of about 6 μB, which marks it as trivalent, or nearly so. The real trivalent ion has no moment in its ground state, since its orbital moment, which is left out here, cancels its spin. r²SCAN also puts its one empty majority-spin 4f level at or just above the Fermi level, which closes any real gap or makes it far too narrow.", "The magnetic order is undecided, since the lowest states are too close to rank with confidence."]}, "run_times": {"this_property": ["r²SCAN single point with electric field gradients (32 atoms, 90 k-points, spin-polarised): 2.3 min on 16 vCPUs (Intel Xeon)."]}}